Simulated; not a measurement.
{"formula": "MgSiO3", "space_group": "C2/c", "property": "band gap", "method": {"name": "HSE06, without phonons or spin–orbit coupling, but for the values that name the coupling", "program": "dft"}, "notes": ["Coordinates of k are in the reciprocal axes of the conventional cell."], "structure": {"cell": {"a": 10.063, "b": 8.719, "c": 5.309, "beta": 112.49}, "sites": [["Mg", "4e", 0, 0.0977, 0.25], ["Mg", "4e", 0, 0.7378, 0.25], ["Si", "8f", 0.2081, 0.4097, 0.2038], ["O", "8f", 0.1183, 0.0931, 0.6648], ["O", "8f", 0.1223, 0.2521, 0.1579], ["O", "8f", 0.1513, 0.4709, 0.8826]], "relaxed_in": "r²SCAN", "starting_structure": "a calculated one from the Materials Project"}, "values": {"band_gap_eV": 6.58, "gap_type": "indirect", "valence_top_at": "zone-boundary point k = (1, 0, 0)", "conduction_bottom_at": "Γ", "least_direct_gap_eV": 6.74, "least_direct_gap_at": "Γ", "band_gap_with_spin_orbit_eV": 6.58}, "measured": ["Measured on MgSiO3 (enstatite, Pbca): band gap 8.8 eV (300 K, normal-incidence specular reflectance)."], "ground_state": {"method": "r²SCAN", "program": "dft", "energy_above_hull_meV_per_atom": 7, "band_gap_eV": 5.49, "magnetic_order": "none"}, "notes_on_the_results": {"notes": ["Spin–orbit coupling doesn't change the gap in r²SCAN on this structure, and so is taken not to change HSE06's.", "The remaining notes are on the crystal's structure and ground state.", "The crystal lies 7 meV per atom above another structure of this formula, a measured one (COD 1548551) in space group P2_1/c."], "on_the_method": {"known_error": "In our tests on 19 crystals other than halides to which it gave over 6 eV, HSE06 missed the measured gap, mostly an edge of absorption, by 0.65 eV on average, and was usually too narrow."}}, "run_times": {"this_property": ["HSE06 single point with band energies (20 atoms, 30 k-points, bands at 1 k-point): 46 s on 16 vCPUs (Intel Xeon).", "r²SCAN+SOC single point with band energies (20 atoms, 45 k-points, with a search for the band edges): 1.9 min on 16 vCPUs (AMD EPYC).", "Together these used 43 vCPU-minutes.", "Of these, the runs added for a study of the band edges with spin–orbit coupling used 31 vCPU-minutes."]}}